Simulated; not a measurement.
{"formula": "Li2EuGeS4", "space_group": "I-42m", "property": "the gap in a hybrid made for molecules, with unscreened exchange at long range", "method": {"name": "a long-range corrected hybrid, starting from the crystal as relaxed in r²SCAN", "program": "our DFT code", "settings": {"hybrid": "LC-wPBE"}, "run_in": "LC-ωPBE", "as_run": ["Our DFT code calculated the crystal as relaxed in r²SCAN, with no atom moved and in its magnetic order, in LC-ωPBE, which has no exact exchange at short range and 100% at long range, on PBE."], "in_general": "CAM-B3LYP (Yanai et al., 2004) and LC-ωPBE (Vydrov and Scuseria, 2006) lack a crystal's screening. Spin–orbit coupling and zero-point motion are left out. Allowing for those, in our tests CAM-B3LYP's gaps were 1 to 3 eV too wide in semiconductors and main-group oxides, and LC-ωPBE's 4 to 5, reaching 5 and 7 with partly filled d shells. CAM-B3LYP was within about 1 eV in alkali halides and alkaline-earth fluorides. Our DFT code gives the levels and the moments. Our own scripts find the band edges, taking levels between the k-mesh's points from a like hybrid of shorter range.", "caveats": ["With divalent europium a hybrid's gap can depend on the code. In HSE06, on the same structures of 18 such crystals, VASP's gap was 6 to about 75% narrower than that of our DFT code, with a median of 13%. The difference was mostly about 0.2 eV, so it matters most in narrow gaps. Our DFT code is probably nearer to HSE06's own result, since its all-electron and PAW gaps agreed within 3% in three such crystals, though no independent code has confirmed that."]}, "notes": ["Our DFT code calculated the crystal as relaxed in r²SCAN, with no atom moved and in its magnetic order, in LC-ωPBE, which has no exact exchange at short range and 100% at long range, on PBE."], "values": {"band_gap_by_LC-ωPBE_in_eV": 7.16}, "structure": {"cell": {"a": 6.539, "c": 7.691}, "sites": [["Li", "4d", 0, 0.5, 0.25], ["Eu", "2a", 0, 0, 0], ["Ge", "2b", 0, 0, 0.5], ["S", "8i", 0.1973, 0.1973, 0.336]], "relaxed_in": "r²SCAN", "starting_structure": "a measured one from the Crystallography Open Database"}, "notes_on_the_results": {"notes": ["Band gap (LC-ωPBE): 7.16 eV, indirect. The least direct gap is 7.25 eV. That is in the zone of the magnetic cell, which is twice as large as the crystal's primitive cell and folds its bands. r²SCAN's own gap is 0.36 eV, and its least direct gap is 0.39 eV. With divalent europium this gap depends on the code: VASP's is usually narrower than our DFT code's.", "Moments in LC-ωPBE: Eu 6.90 (6.87 before) μB, with a net moment of 0.00 μB per formula unit."]}, "run_times": {"this_calculation": ["Our DFT code, LC-ωPBE single point (16 atoms, 32 k-points, spin-polarised): 2.5 min on 16 vCPUs (AMD EPYC)."]}}